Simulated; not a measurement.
{"formula": "SrCa2MgRh", "space_group": "P4/mmm", "property": "magnetic ground state among collinear orders", "method": {"name": "r²SCAN", "program": "dft", "known_error": "On metals with no moment on V to Ni or in an f shell in our tests, it told rightly whether a magnet has a net moment or is an antiferromagnet in 4 of 7, gave moments to 7 of 18 that have no magnetic order, and made weak magnets' moments several times too large. Its competing phases and elements may have used any of our builds. Put on one zero, their energies agreed within 0.13 meV per atom in nine of ten, but about one magnetic run in fifty ended in another state."}, "notes": ["The moments are spins alone, and a site's is that within a sphere whose radius is about 0.4 of its atom's shortest bond.", "The polarisation is averaged over about 0.1 eV."], "caution": "Some of these results are doubtful; see the notes after them.", "structure": {"cell": {"a": 5.494, "c": 5.32}, "sites": [["Sr", "1a", 0, 0, 0], ["Ca", "2e", 0, 0.5, 0.5], ["Mg", "1c", 0.5, 0.5, 0], ["Rh", "1d", 0.5, 0.5, 0.5]], "relaxed_in": "r²SCAN", "starting_structure": "a calculated one from the Alexandria database"}, "values": {"magnetic_order": "ferromagnetic", "kind_of_order_is_decided_in_this_method": true, "net_moment_μB_per_formula_unit": 0.63, "magnetisation_T": 0.046, "site_moments_μB": {"Sr": 0.13, "Rh": 0.12}, "spin_polarisation_at_fermi_level_percent": 14, "list_of_orders": [{"order": "parallel spins", "energy_meV_per_magnetic_atom": 0}, {"order": "no moments", "energy_meV_per_magnetic_atom": 23}]}, "ground_state": {"method": "r²SCAN", "program": "dft", "energy_above_hull_meV_per_atom": 84}, "notes_on_the_results": {"notes": ["By their coarse meshes of k-points, the list's energies can be several meV off.", "DFT often gives a metal weak moments that the real one lacks, so this one's may not be real.", "This is the lowest state found from six collinear starts. The list's distances and energies, per Rh, are from rougher runs with fewer k-points, on the structure relaxed from parallel spins. With the full k-points, and relaxed only where that promised a gain, the best other state lies 15.6 meV per Rh higher. Most of the moment lies outside the spheres of the atoms that count as magnetic, so these energies aren't couplings between those atoms' spins."]}}